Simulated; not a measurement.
{"formula": "Sr10FeRu4O20", "space_group": "I4/m", "property": "magnetic moments under pressure", "method": {"name": "r²SCAN+U (U = 2.5 eV on Fe), from cells of slightly less and more volume with the shape and atoms relaxed, at 0 K", "program": "dft", "known_error": "In our tests of r²SCAN on three strongly magnetic metals, the net moment's fall with pressure was within 12% of the measured one in two of them, but three times too small in YFe₂, and in 29 crystals whose d ln m/d ln V was 1 or more, another meta-GGA found no magnetic order in half, and typically differed by a factor of two in the rest."}, "notes": ["The remaining notes are on the crystal's structure and ground state.", "r²SCAN+U can choose the wrong magnetic order, or give one to a crystal that really has none."], "caution": "The crystal's structure or ground state is in some doubt; see the notes after the results.", "structure": {"cell": {"a": 8.734, "c": 12.608}, "sites": [["Sr", "4e", 0, 0, 0.3545], ["Sr", "16i", 0.0991, 0.2964, 0.145], ["Fe", "2a", 0, 0, 0], ["Ru", "8h", 0.1988, 0.5999, 0], ["O", "4c", 0, 0.5, 0], ["O", "4e", 0, 0, 0.1612], ["O", "8h", 0.1, 0.7963, 0], ["O", "8h", 0.2996, 0.399, 0], ["O", "16i", 0.1011, 0.2988, 0.3391]], "relaxed_in": "r²SCAN+U (U = 2.5 eV on Fe)", "starting_structure": "a guess, made by putting other elements into another crystal's structure, and relaxing or resizing it with learned potentials"}, "values": {"log_moment_slope_with_log_volume": 0.05, "hydrostatic_bulk_modulus_GPa": 140}, "ground_state": {"method": "r²SCAN+U", "program": "dft", "energy_above_hull_meV_per_atom": 0, "magnetic_order": "ferromagnetic", "kind_of_order_is_decided_in_this_method": false}, "notes_on_the_results": {"notes": ["With 2% less and more volume (steps of 0.02 in ln V), and the shape and atoms relaxed, in the same magnetic order, the pressure changes by +2.93 and −2.65 GPa, which is a bulk modulus of 140 GPa. Each 1% of volume changes a by 0.33% and c by 0.35%.", "The integral of the spin density's size, which is 0.41 μB per atom, changes by −0.09% when squeezed and by +0.09% when stretched, so d ln m/d ln V is 0.05. The net moment doesn't change.", "The remaining notes are on the crystal's structure and ground state.", "The magnetic order is undecided, since the lowest states are too close to rank with confidence.", "The crystal comes out as a metal with its U, which suits insulators: a U favours moments, and an order of charges or orbitals that would open a gap can be missed.", "The ground state leaves out spin–orbit coupling, which is strong on Ru, and can change or remove the moments, and with them the order and any gap."]}, "run_times": {"this_property": ["r²SCAN+U relaxation in a fixed cell, 5 runs (35 atoms, 200 k-points, spin-polarised): from 81 s (4 steps) to 1.9 min (5 steps) on 16 vCPUs (AMD EPYC), summing to 8.2 min."]}}